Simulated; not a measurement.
{"property": "hyperfine couplings of a paramagnetic defect, as ESR and ENDOR would see them", "host": "rock-salt MgO", "formula": "MgO", "defect": "Mn on a site of Mg", "symbol": "Mn_Mg", "charge": 0, "spin_S": "5/2", "method": "Every coupling is calculated by DFT, and not measured, in the plane-wave PAW program VASP 6.6.1 (a patched build), with the tensors as in Szász, Hornos, Marsman and Gali (Phys. Rev. B 88, 075202). Each is under its method's name: the screened hybrid HSE06; DD-PBE0, an unscreened hybrid with a share of 1/ε∞ = 0.333 of exact exchange (with ε∞ from r²SCAN in our DFT code); the meta-GGA r²SCAN; or the GGA PBEsol. With less exact exchange a trapped carrier tends to spread further. The cell has 160 sites, on r²SCAN's lattice from our DFT code, with the Γ point alone, a cutoff of 405 eV and the PAW files Mg_pv, Mn_pv and O. The starting structure and the spin came from an earlier search over sites, shapes and spins, in r²SCAN and HSE06 in our DFT code. HSE06 relaxed it at that spin, aiming at forces under 0.05 eV/Å. Each method was then made self-consistent at that one structure and spin, from HSE06's orbitals. The contact term includes VASP's perturbative term for the core's polarisation at Mn and O, which VASP finds with a GGA's potential in every method. It leaves out the frozen core's polarisation at Mg. No zero-field splitting is given, since this method can't give one for spins on heavier atoms or on separate anions. The calculation is scalar-relativistic, with no spin–orbit coupling, and so has no g shift and no orbital term. It has no vibrations either. Nuclear spins, moments and abundances are from EasySpin's table, after Stone (IAEA INDC(NDS)-0658 and 0650).", "lab_check": "For transition-metal guests' own nuclei, the method missed its check against 28 measured couplings: HSE06's median error in a coupling's size was 39%, with 8 within 30%. DD-PBE0's was 39%, r²SCAN's 51% and PBEsol's 48%. Even the 16 d³ and d⁵ ions of V to Fe, which have little orbital moment, were all too small in size in HSE06, by 30 to 57%. The 5 d⁷ and d⁸ ions of Co, Ni and Cu, whose orbital term is left out, were all too large, by 15 to 216%. For nuclei other than transition-metal guests' own, the method passed its check against 73 measured couplings of 45 centres: HSE06's median error in a coupling's size was 7%, with 65 within 30%. DD-PBE0's was 7%, r²SCAN's 10% and PBEsol's 19%. HSE06's median error in 16 measured quadrupole couplings' sizes was 8%, and 58 of 71 centres had the point group of their source's model. Signs weren't checked, and many of the measured values were read from abstracts or from others' tables. Another 8 measured centres have no finished calculation. This centre was among the measured ones, and HSE06's error in size was -36% for the coupling of Mn that it puts at 156 MHz.", "known_error": "In tests in HSE06 on a few centres, the largest coupling of the atom with the most spin changed by up to 7% in a cell twice as large (5 centres, in SiC, AlN, Si₃N₄ and HfO₂), by up to 3% with a higher cutoff and finer grids (9 centres), and by under 1% when relaxed further (10). In the first two of those tests, weaker couplings changed by up to 11% and 6%. All of those were at the Γ point. For five more centres in smaller cells of InGaZnO₄, In₂O₃ and ZnO, three of them at a mean-value point, the higher cutoff and finer grids changed none by over 4%. In narrower gaps the spin reaches further, and the errors are larger: for Se⁺ in Si, in PBEsol, 512 sites on a mesh changed the nearest Si's coupling by about 20%, and a weaker one by over a factor of two. Each PAW file was tested on a few small radicals or free ions, against all-electron X2C in PySCF in the same functional, with the coupling's operator by our own code. Each isotope below has VASP's error in a for the worst test with s-like spin, and for the worst with pure p or d spin, whose a comes from polarisation alone, where there was such a test. Those errors are percentages of the all-electron HSE06 value, and a positive one lies on the side away from zero. With p or d spin, much of r²SCAN's and PBEsol's difference from HSE06 in a is this error in the core's treatment, so b and the atoms' spins compare the functionals more fairly. The field gradients weren't tested in that way. Quadrupole couplings of B, Zn, Ga, Ge and In may be somewhat off. Searching 47 defects again, with three times the random moves, found a state that was over 0.1 eV lower at 5 of their 154 stable charges (3%), all in oxides.", "definitions": "Couplings are for H = S·A·I, with the state's whole spin S, and include the sign of the isotope's magnetic moment. The isotropic part a is the contact term. The axial part b is half of the dipolar principal value of largest size, so an axial tensor has a + 2b along its axis and a − b across it. At g = 2, 28.0 MHz splits a line by 1 mT. Vzz is the electric field gradient's principal value of largest size, and η is |Vxx − Vyy|/|Vzz|. In the methods other than HSE06, b and Vzz are from the principal values whose axes lie nearest to HSE06's. An atom's spin is the net spin, in electrons, of all the space that is nearer to it than to any other atom, so a vacancy's is shared among its neighbours. The parts by angular momentum are those within its PAW sphere, which misses much of a diffuse orbital and can take in some of a neighbour's. Places are in Å from the defect's middle. They and the axes are in the Cartesian frame of the primitive cell below. A small v is a vacancy.", "notes": ["Spin lies in the d shell of Mn. Except in high-spin d⁵ and octahedral d³, the missing orbital term can change its couplings by up to a factor of three, or even their sign."], "structure_in_HSE06": {"in_words": "One Mn lies on a 6-fold site of Mg, with 6 O at 2.16 Å.", "atoms_as_element_x_y_z_spin": ["Mn 0.00 0.00 0.00 4.59", "O 2.16 0.00 0.00 0.06", "O 0.00 0.00 -2.16 0.06", "O 0.00 2.16 0.00 0.06", "O -2.16 0.00 0.00 0.06", "O 0.00 0.00 2.16 0.06", "O 0.00 -2.16 0.00 0.06"]}, "spin_on_all_atoms_by_element": {"HSE06": {"Mg": 0.03, "Mn": 4.59, "O": 0.39}, "DD-PBE0": {"Mg": 0.02, "Mn": 4.62, "O": 0.36}, "r²SCAN": {"Mg": 0.03, "Mn": 4.54, "O": 0.43}, "PBEsol": {"Mg": 0.05, "Mn": 4.45, "O": 0.5}}, "isotopes": {"⁵⁵Mn": {"I": "5/2", "γ/2π_MHz/T": 10.529, "Q_barn": 0.33, "natural_abundance_percent": 100.0, "tests_on_radicals": {"with pure d spin": {"all_electron_a_in_HSE06_MHz": -291, "VASP's_error_percent": {"HSE06": -9, "r²SCAN": 13, "PBEsol": 0}}}}, "¹⁷O": {"I": "5/2", "γ/2π_MHz/T": -5.774, "Q_barn": -0.0256, "natural_abundance_percent": 0.038, "tests_on_radicals": {"with s-like spin": {"all_electron_a_in_HSE06_MHz": -275, "VASP's_error_percent": {"HSE06": 3, "r²SCAN": 15, "PBEsol": 6}}, "with pure p spin": {"all_electron_a_in_HSE06_MHz": -58.8, "VASP's_error_percent": {"HSE06": 5, "r²SCAN": 69, "PBEsol": 19}}, "VASP's_error_in_b_in_HSE06_percent": 2}}, "²⁵Mg": {"I": "5/2", "γ/2π_MHz/T": -2.608, "Q_barn": 0.199, "natural_abundance_percent": 10.0, "tests_on_radicals": {"with s-like spin": {"all_electron_a_in_HSE06_MHz": -177, "VASP's_error_percent": {"HSE06": 0, "r²SCAN": -6, "PBEsol": 0}}, "VASP's_error_in_b_in_HSE06_percent": 1}}}, "about_the_shells": "No symmetry was imposed on the runs. The approximate point group has those of the crystal's operations that keep the nearby atoms within 0.07 Å (0.2 Å in a flexible network, if its bonds match), and the main spins and their couplings within 15%, in HSE06 or on a mesh if one was run. Spins and tensors are averaged over it, since the supercell and its k-point often have less symmetry than the defect. Where they split like nuclei by more than that, the group found is too low. A shell is the nuclei of one element that lie about as far from the defect's middle and whose principal values match within about 5% of the largest, by symmetry or by chance. Its values are their mean, and its place, neighbours and axis are those of one of them. Only the defect's own atoms, those with the most spin and the most strongly coupled are given, and none that lies nearly as close to the defect's image in the next cell. The values are for one frozen structure, whose spin can be gathered on fewer atoms than ESR finds. A real centre that hops or tunnels between like distortions shows their average, and one on another of the host's sites may differ.", "approximate_point_group": "Oh", "shells": [{"nucleus": "⁵⁵Mn", "count": 1, "role": "the defect's own and the one with the most spin in HSE06", "place_Å": "0.00 0.00 0.00", "neighbours": "6 O at 2.16 Å", "spin_on_each_atom": {"HSE06": 4.589, "DD-PBE0": 4.617, "r²SCAN": 4.542, "PBEsol": 4.448}, "spin_in_its_sphere_in_HSE06": {"s": 0.019, "p": 0.022, "d": 4.491}, "isotropic_a_MHz": {"HSE06": -156, "DD-PBE0": -165, "r²SCAN": -127, "PBEsol": -131}, "core's_part_of_a_in_HSE06_MHz": -234, "axial_b_MHz": {"HSE06": 0.0, "DD-PBE0": 0.0, "r²SCAN": 0.0, "PBEsol": 0.0}, "principal_values_in_HSE06_MHz": [-156, -156, -156], "quadrupole_coupling_eQVzz/h_MHz": {"HSE06": 0.0, "DD-PBE0": 0.0, "r²SCAN": 0.0, "PBEsol": 0.0}}, {"nucleus": "¹⁷O", "count": 6, "place_Å": "2.16 0.00 0.00", "from_the_nearest_atom_with_the_most_spin_Å": 2.16, "neighbours": "5 Mg at 2.06 to 2.11 Å and 1 Mn at 2.16 Å", "spin_on_each_atom": {"HSE06": 0.062, "DD-PBE0": 0.059, "r²SCAN": 0.069, "PBEsol": 0.079}, "spin_in_its_sphere_in_HSE06": {"s": 0.005, "p": 0.035}, "isotropic_a_MHz": {"HSE06": -8.3, "DD-PBE0": -8.13, "r²SCAN": -10.1, "PBEsol": -8.98}, "core's_part_of_a_in_HSE06_MHz": 1.16, "axial_b_MHz": {"HSE06": -1.16, "DD-PBE0": -1.16, "r²SCAN": -1.25, "PBEsol": -1.2}, "principal_values_in_HSE06_MHz": [-10.6, -7.13, -7.13], "axis_of_b_in_HSE06": "1.00 0.00 0.00", "quadrupole_coupling_eQVzz/h_MHz": {"HSE06": -0.29, "DD-PBE0": -0.25, "r²SCAN": -0.33, "PBEsol": -0.45}, "η_in_HSE06": 0.0}, {"nucleus": "²⁵Mg", "count": 6, "place_Å": "4.22 0.00 0.00", "from_the_nearest_atom_with_the_most_spin_Å": 4.22, "neighbours": "6 O at 2.06 to 2.11 Å", "spin_on_each_atom": {"HSE06": 0.004, "DD-PBE0": 0.003, "r²SCAN": 0.004, "PBEsol": 0.005}, "spin_in_its_sphere_in_HSE06": {"s": 0.001, "p": 0.001}, "isotropic_a_MHz": {"HSE06": -0.4, "DD-PBE0": -0.36, "r²SCAN": -0.47, "PBEsol": -0.61}, "axial_b_MHz": {"HSE06": -0.09, "DD-PBE0": -0.09, "r²SCAN": -0.09, "PBEsol": -0.09}, "principal_values_in_HSE06_MHz": [-0.58, -0.32, -0.32], "axis_of_b_in_HSE06": "1.00 0.00 0.00", "quadrupole_coupling_eQVzz/h_MHz": {"HSE06": -1.89, "DD-PBE0": -1.9, "r²SCAN": -1.97, "PBEsol": -1.71}, "η_in_HSE06": 0.0}], "agreement_between_methods": {"about": "Each is against HSE06. The overlap is 1 − Σ|s − s′|/Σ(|s| + |s′|) over all atoms, and is 1 where their spins are the same. The counts and the mean are over the shells above that have a principal value of 5 MHz or more in HSE06, and the mean is of the changes' sizes, in the principal value whose axis lies nearest to that of HSE06's largest.", "DD-PBE0": {"overlap_of_the_atoms'_spins": 0.99, "shells_with_the_same_sign_of_a": "2 of 2", "same_strongest_shell": true, "mean_change_in_the_largest_principal_value_percent": 4}, "r²SCAN": {"overlap_of_the_atoms'_spins": 0.99, "shells_with_the_same_sign_of_a": "2 of 2", "same_strongest_shell": true, "mean_change_in_the_largest_principal_value_percent": 19}, "PBEsol": {"overlap_of_the_atoms'_spins": 0.97, "shells_with_the_same_sign_of_a": "2 of 2", "same_strongest_shell": true, "mean_change_in_the_largest_principal_value_percent": 12}}, "host_crystal": {"space_group": "Fm-3m", "primitive_cell_Å": ["2.1019 -2.1019 0.0000", "-2.1019 0.0000 -2.1019", "2.1019 2.1019 0.0000"], "supercell_matrix": [[1, 4, 5], [-1, -2, 3], [3, -2, -1]], "nearest_image_Å": 12.6}, "run_times": ["a rough start in PBEsol or PBEsol+U, an HSE06 relaxation, and the couplings in HSE06 and then in the three other methods, in VASP (160 atoms): 4,377 s on 16 vCPUs (AMD EPYC)."]}